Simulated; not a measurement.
{"formula": "CdZn4Se5", "space_group": "I-4m2", "property": "point defect", "of": {"defect": "interstitial H"}, "method": {"name": "DD-RSH-CAM supercell at one k-point, with the atoms held where r²SCAN left them after a search in PBEsol, and corrected for its size", "program": "VASP 6.6.1, with our DFT code for the band gap and the permittivities, and pydefect 0.10.1 for the correction", "known_error": "Hydrogen's levels were 0.13 eV from measured ones on average in eight semiconductors."}, "notes": ["Charges from +1 to −1 were calculated, in a supercell of 90 atoms whose images lie 12.2 Å apart. There, at one mean-value k-point, away from Γ, VASP relaxed eleven defect structures with PBEsol, and then, with r²SCAN, the best at each charge that the defect held. A relaxation stops, often at its first step in the second functional, once it is predicted to gain under 4 meV more in the first or 8 meV in the second, and that gain is counted. One that runs out of steps may have up to 50 meV left. The size correction (after Kumagai and Oba) uses a static permittivity of 9.6 to 9.8 by axis.", "VASP then ran DD-RSH-CAM on four of the defect's structures and on the perfect cell, with the atoms held. Those are the states that were stable in r²SCAN or might become so, and the hybrid hasn't tested any other charge. The valence-band top is the perfect cell's highest level, moved by r²SCAN's step from its k-point to the true top, and the gap of 2.7 eV is DD-RSH-CAM's by our DFT code. DD-RSH-CAM's share of exact exchange falls from 100% at short range to 16% at long range, which is the inverse of the crystal's electronic permittivity, and is half way between at 0.4 Å.", "Only its likeliest places were calculated, so a lower one may have been missed. Only the nearest neighbours are listed, so longer bonds may be left out.", "The remaining notes are on the crystal's structure and ground state.", "The gap in r²SCAN is typically 20 to 30% too narrow, by our tests."], "caution": "The crystal's structure or ground state is in some doubt; see the notes after the results.", "values": {"host_band_gap_eV": 2.7, "stable_charges": [1, -1], "transition_levels": [{"charges": "+1/-1", "above_valence_band_eV": 2.08, "below_conduction_band_eV": 0.62}]}, "structure": {"cell": {"a": 4.057, "c": 28.986}, "sites": [["Cd", "2a", 0, 0, 0], ["Zn", "4e", 0, 0, 0.2019], ["Zn", "4e", 0, 0, 0.3944], ["Se", "2c", 0, 0.5, 0.25], ["Se", "4f", 0, 0.5, 0.0578], ["Se", "4f", 0, 0.5, 0.6537]], "relaxed_in": "r²SCAN", "starting_structure": "a calculated one from the Materials Project"}, "ground_state": {"method": "r²SCAN", "program": "our DFT code", "energy_above_hull_meV_per_atom": 9, "magnetic_order": "none"}, "notes_on_the_results": {"notes": ["As the Fermi level rises through the gap, the defect's charge goes from +1 to −1. (+1/−1) lies 2.08 eV above the valence-band top and 0.62 eV below the conduction-band bottom. It takes more than one electron at once (negative U), and there the charge 0 lies 0.60 eV higher by a hydrogen-like estimate.", "Counting from the valence-band top, the study from r²SCAN's energies, in HSE06's gap of 2.1 eV, has (+1/−1) at 1.62 eV. That puts (+1/−1) 0.50 eV below HSE06's conduction-band bottom.", "At a charge of +1, it has 1 Se at 1.49 Å, and one Cd atom has moved 0.7 Å away from it. At a charge of −1, it has 2 Zn at 1.70 to 1.75 Å, and 2 Zn atoms have moved 0.6 to 0.7 Å towards it.", "The remaining notes are on the crystal's structure and ground state.", "Learned potentials relaxed some other structures of this formula and put them higher, and DFT didn't calculate them, so one may still be lower."]}, "run_times": {"this_property": ["Our DFT code, r²SCAN DFPT permittivity and Born charges with their ground state (10 atoms, 81 k-points, 200-point k-mesh for the density and further k-points of its own for the field's response): 48 s on 16 vCPUs (AMD EPYC).", "Our DFT code, RPA@r²SCAN dielectric matrix at one q-point with its ground state (10 atoms, 9 k-points, 995 empty bands, 150 eV screening cutoff): 52 s on 16 vCPUs (AMD EPYC).", "Our DFT code, DD-RSH-CAM single point (10 atoms, 49 k-points): 58 s on 16 vCPUs (AMD EPYC).", "Our DFT code, DD-RSH-CAM's screened stand-in single point with band energies (10 atoms, 49 k-points, bands at 1 k-point): 95 s on 16 vCPUs (AMD EPYC).", "Our DFT code, r²SCAN single point (10 atoms, 49 k-points): 10 s on 4 vCPUs (AMD EPYC).", "Our DFT code, HSE06 single point with band energies (10 atoms, 49 k-points, bands at 1 k-point): 58 s on 16 vCPUs (AMD EPYC).", "Our DFT code, r²SCAN single point with band energies (10 atoms, 81 k-points, bands at 4 k-points): 14 s on 4 vCPUs (AMD EPYC).", "Our DFT code, r²SCAN DFPT Γ-point phonons, permittivity and Born charges with their ground state (10 atoms, 81 k-points, 200-point k-mesh for the density and further k-points of its own for the field's response): 99 s on 16 vCPUs (AMD EPYC).", "pydefect, finite-size charge corrections, 16 runs: 2 to 5 s each on 4 vCPUs, summing to 37 s.", "Its runs, timed or not, include those on the perfect crystal, and the semilocal search for the defect's structures."]}}